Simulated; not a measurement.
{"material": "A free film of monoclinic (P2₁/c) ZrO2 with (100) faces, 6 layers of cations thick, at its crystal's own lattice, with 1 × (3 O replaced by 2 N) on each face of the cell", "series": ["A free film of monoclinic (P2₁/c) ZrO2 with (100) faces, 6 layers of cations thick, at its crystal's own lattice, with both faces ended alike. What changes is the ending.", "A free film of ZrO2 with faces that come from the fluorite cube's {100}, 6 layers of cations thick, at its crystal's own lattice, with 1 × (3 O replaced by 2 N) on each face of the cell. What changes is the phase and its face.", "A free film of a compound in the phase monoclinic (P2₁/c) with (100) faces, 6 layers of cations thick, at its crystal's own lattice, with 1 × (3 O replaced by 2 N) on each face of the cell. What changes is the compound."], "method": "Plane-wave PAW DFT in VASP 6.6.1, with static nuclei and a 600 eV cutoff, on a neutral periodic film of Zr12O18N4 with 14 Å of vacuum and a dipole correction. It was cut from the crystal's r²SCAN+rVV10 structure (indexed on a cell of 5.130, 5.234 and 5.291 Å at 90.0°, 99.1° and 90.0°), with a face of 5.234 × 5.291 Å at 90.0°. Energies are on a 2×2 k-mesh that is shifted off Γ. Levels are on a 2×2 one with Γ, which can miss a band's edge, and so are HSE06's energies, as differences from r²SCAN+rVV10's. One-shot HSE06 is HSE06's energy and levels on r²SCAN+rVV10's orbitals, without self-consistency. There is no vibrational energy, substrate or electrode. The learned potential PET-MAD, with an electrostatic term of ours, relaxed 566 arrangements of a face on 1 cut of the crystal, with the inside held, and then 44 whole films. It also relaxed 3 starts made from the forms that like films take at another thickness or strain, in a smaller cell or in a like compound. With steps from PET-MAD, r²SCAN+rVV10 relaxed 3 structures, and this is the lowest that keeps the phase. The others ended +0.05 and +0.18 eV from it. No larger cell was searched, and no other phase unless this film or a like one fell into it. Every atom was free, with no symmetry. The other functionals' values are single points on that structure and on its crystal's. By our own marks, a film keeps its phase if at most a twentieth of its middle layers' bonds break, as few are new, and as vectors they lie within 0.42 Å of the crystal's on average. A bond that moves by over 1.2 Å counts as broken.", "known_errors": ["We have no measured energy for this sort of ending.", "The crystals' ionisation energies in HSE06, one-shot or self-consistent, against 9 from photoemission on oxides and GaN: 7% off on average (our mark is 10%), and 3 are too large in size; the changes between them are 71% off (mark 50%), and 24 of 27 go the right way. This missed our marks.", "A search with twice the effort, from another seed, found a lower form, by over 0.02 J/m², in 3 of 34 films with an ending or moved ions that keep their phase. The largest gain was 0.09 J/m², or 8% of their mean surface energy.", "The records give the forms so found, but a film with no such start may have missed as much.", "In PBEsol, Quantum ESPRESSO's energies for each area differ from VASP's by 1.1% on average, in 82 of our bare films.", "On average over the 319 of our bare ZrO2 films that had both, one-shot HSE06 differs from self-consistent HSE06 by 0.2% in the energy for each area, +0.05 eV (+0.6%) in the ionisation energy and +0.12 eV (+2.4%) in the gap."], "thickness_at_the_crystal's_density_nm": 1.52, "r²SCAN+rVV10_phase": "Of the 40 bonds that its middle has as cut, it has broken 0, and it has made 0 new. As vectors they lie 0.04 Å from the crystal's. The coordination there is 6.7. So it keeps its phase.", "energies": {"about": "The film's energy over that of its crystal and the gases, for the area of its two faces, so it's their mean. The cell takes up 4 NH3 and gives off 6 H2O, as free molecules at 0 K.", "surface_energy_J_per_m2": {"r²SCAN+rVV10": 4.87, "r²SCAN": 4.605, "PBEsol": 4.154, "LDA": 4.578, "one-shot HSE06": 4.237, "HSE06": 4.239, "spread_as_percent_of_the_main_value": 15}, "the_compound's_usual_phase": "monoclinic (P2₁/c)", "the_film's_energy_over_that_phase's_crystal_and_the_gases_meV_per_cation": {"r²SCAN+rVV10": 1403.0, "r²SCAN": 1326.6, "PBEsol": 1196.5, "LDA": 1318.9, "one-shot HSE06": 1220.7, "HSE06": 1221.1}, "coverage": "3.61 × (3 O replaced by 2 N) per nm²", "energy_of_the_change_from_the_bare_film_eV": {"for": "each (3 O replaced by 2 N)", "r²SCAN+rVV10": 5.046, "r²SCAN": 4.968, "PBEsol": 4.419, "LDA": 4.771, "one-shot HSE06": 4.513, "HSE06": 4.519, "methods_agree_on_the_sign": "yes"}}, "r²SCAN+rVV10_stress": {"about": "The film's stress beyond its crystal's, as the mean of its two faces. It's positive where a face would shrink, and x is along the cell's first axis.", "surface_stress_N_per_m": {"xx": -3.13, "yy": -2.69, "xy": -2.66}}, "levels_eV": {"the_top's_vacuum_over_the_bottom's": {"r²SCAN+rVV10": 0.0, "r²SCAN": 0.0, "PBEsol": 0.0, "LDA": 0.0, "HSE06": 0.0}, "about_the_edges": "Against the vacuum beside each face. The film's own edges are its last filled and first empty levels, wherever in the film they lie. The crystal's edges are those of the bulk, placed by the mean potential at the middle layers' cations, so they leave out surface states and confinement.", "the_film's_own_edges": {"r²SCAN+rVV10": {"top": {"ionisation_energy": 5.62, "electron_affinity": 2.6}, "bottom": {"ionisation_energy": 5.62, "electron_affinity": 2.6}, "gap": 3.02}, "one-shot HSE06": {"top": {"ionisation_energy": 6.21, "electron_affinity": 2.29}, "bottom": {"ionisation_energy": 6.21, "electron_affinity": 2.29}, "gap": 3.92}, "HSE06": {"top": {"ionisation_energy": 6.12, "electron_affinity": 2.29}, "bottom": {"ionisation_energy": 6.12, "electron_affinity": 2.29}, "gap": 3.84}}, "the_crystal's_edges": {"r²SCAN+rVV10": {"top": {"ionisation_energy": 5.92, "electron_affinity": 1.78}, "bottom": {"ionisation_energy": 5.92, "electron_affinity": 1.78}, "gap": 4.14}, "one-shot HSE06": {"top": {"ionisation_energy": 6.66, "electron_affinity": 1.34}, "bottom": {"ionisation_energy": 6.66, "electron_affinity": 1.34}, "gap": 5.32}, "HSE06": {"top": {"ionisation_energy": 6.51, "electron_affinity": 1.29}, "bottom": {"ionisation_energy": 6.51, "electron_affinity": 1.29}, "gap": 5.22}}, "change_in_the_crystal's_ionisation_energy_from_the_bare_film_as_the_faces'_mean": {"r²SCAN+rVV10": -1.86, "one-shot HSE06": -1.85, "HSE06": -2.01, "methods_agree_on_the_sign": "yes"}}, "r²SCAN+rVV10_structure": {"about": "Coordinations are Hoppe's effective ones, with their weighted bond lengths. An anion's charge is Bader's, with its hydrogens'. A face's anions are those down to 1.2 Å under its outer layer of cations.", "space_group_within_0.05_A": "P-1", "its_cut_leaves_two_like_faces": true, "the_crystal": {"coordination": 6.7, "bond_A": 2.143, "bader_charge_e": 2.67, "anions": ["4 O on 3 cations at 2.10 Å, -1.31 e", "4 O on 4 cations at 2.21 Å, -1.36 e"]}, "layers_of_cations_from_the_top": {"coordination": [4.6, 6.6, 6.7, 6.7, 6.6, 4.6], "bond_A": [2.057, 2.161, 2.143, 2.143, 2.161, 2.057], "bader_charge_e": [2.39, 2.59, 2.67, 2.67, 2.59, 2.39]}, "spacings_between_them_A": [2.075, 2.808, 2.255, 2.808, 2.075], "their_changes_from_the_crystal's_percent": [-8.3, 0.2, -0.3, 0.2, -8.3], "each_face's_anions_and_any_foreign_ones_inside": {"top": ["1 N on 4 cations at 2.12 Å, -1.66 e", "1 O on 2 cations at 2.03 Å, -1.29 e", "2 O on 4 cations at 2.23 Å, -1.40 e"], "bottom": ["1 N on 4 cations at 2.12 Å, -1.66 e", "1 O on 2 cations at 2.03 Å, -1.29 e", "2 O on 4 cations at 2.23 Å, -1.40 e"], "inside": ["2 N on 4 cations at 2.11 Å, -1.58 e"]}, "cell_A": [[5.234, 0.0, 0.0], [0.0, 5.291, 0.0], [0.0, 0.0, 28.6]], "fractional_positions": {"O": "0.7497 0.0005 0.7559; 0.2486 0.5032 0.6906; 0.7583 0.4923 0.6759; 0.3560 0.3953 0.6032; 0.1614 0.9021 0.6009; 0.6606 0.7502 0.5753; 0.8514 0.2582 0.5748; 0.2437 0.6656 0.5097; 0.2614 0.1661 0.5092; 0.7424 0.1429 0.4908; 0.7601 0.6434 0.4903; 0.1522 0.0507 0.4252; 0.3432 0.5586 0.4247; 0.8424 0.4070 0.3991; 0.6474 0.9135 0.3968; 0.2449 0.8159 0.3241; 0.7547 0.8051 0.3094; 0.2536 0.3074 0.2441", "Zr": "0.9554 0.7886 0.7103; 0.5448 0.2090 0.7100; 0.0444 0.2468 0.6378; 0.4535 0.7407 0.6375; 0.5459 0.4101 0.5394; 0.9591 0.9103 0.5394; 0.0446 0.3985 0.4606; 0.4578 0.8989 0.4606; 0.5496 0.5677 0.3625; 0.9591 0.0619 0.3622; 0.4584 0.0989 0.2900; 0.0478 0.5194 0.2897", "N": "0.2483 0.0020 0.6883; 0.7440 0.9923 0.6638; 0.2594 0.3159 0.3362; 0.7549 0.3062 0.3117"}}, "run_times": ["a crystal's r²SCAN+rVV10 relaxation in VASP, with steps from PET-MAD (12 atoms): 274 s on 16 vCPUs (AMD EPYC).", "a search of the faces with the learned potential PET-MAD, 5 runs (34 to 36 atoms): 104 to 289 s each on 16 vCPUs (AMD EPYC, Intel Xeon).", "a film's r²SCAN+rVV10 relaxation in VASP, with steps from PET-MAD, 5 runs (34 to 36 atoms): 450 to 1,826 s each on 16 vCPUs (AMD EPYC, Intel Xeon).", "relaxations with the learned potential PET-MAD, 3 runs (34 to 36 atoms): 18 to 28 s each on 8 vCPUs (AMD EPYC, Intel Xeon).", "a film's single points in VASP, in r²SCAN+rVV10, r²SCAN, PBEsol and the LDA, with Bader's charges by critic2, 2 runs (34 to 36 atoms): 435 to 609 s each on 16 vCPUs (AMD EPYC, Intel Xeon).", "a film's one-shot HSE06 single point in VASP, after one in r²SCAN+rVV10, 2 runs (34 to 36 atoms): 347 to 437 s each on 16 vCPUs (AMD EPYC).", "a film's HSE06 single point in VASP, after one in r²SCAN+rVV10, 2 runs (34 to 36 atoms): 1,956 to 2,737 s each on 32 vCPUs (AMD EPYC).", "a crystal's single points in VASP, in r²SCAN+rVV10, r²SCAN, PBEsol and the LDA, with Bader's charges by critic2 (12 atoms): 187 s on 8 vCPUs (AMD EPYC).", "a crystal's one-shot HSE06 single point in VASP, after one in r²SCAN+rVV10, 2 runs (12 atoms): 177 to 197 s each on 8 vCPUs (AMD EPYC).", "a crystal's HSE06 single point in VASP, after one in r²SCAN+rVV10 (12 atoms): 854 s on 16 vCPUs (AMD EPYC).", "a crystal's single points in VASP, in r²SCAN+rVV10, r²SCAN, PBEsol and the LDA, with Bader's charges by critic2 (12 atoms): 179 s on 16 vCPUs (AMD EPYC).", "a crystal's HSE06 single point in VASP, after one in r²SCAN+rVV10 (12 atoms): 1,148 s on 32 vCPUs (AMD EPYC).", "a molecule's r²SCAN+rVV10 relaxation in VASP, and its single points in the other functionals, 2 runs (3 to 4 atoms): 344 to 457 s each on 16 vCPUs (AMD EPYC, Intel Xeon)."]}